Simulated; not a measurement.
{"formula": "BaFe2Se3", "space_group": "Pmc2_1", "property": "relaxed structure and ground state", "method": {"name": "r²SCAN+D4", "program": "dft", "in_general": "The crystal is relaxed with density functional theory in a plane-wave PAW code, using r²SCAN+D4, with spin. That is r²SCAN, a meta-GGA functional, with the D4 correction for dispersion forces. DFT starts from a learned potential's guess (PET-MAD or PET-OMat) where that lies near the starting structure, and from the starting structure too where the guess goes far. A few collinear magnetic orders are tried wherever a moment survives, and the relaxation keeps the starting symmetry unless such an order lowers it. All this is at 0 K, for perfectly ordered crystals, without zero-point energy, spin–orbit coupling or a Hubbard U. D4 adds an attraction between pairs of atoms, whose strength goes by their elements, their numbers of neighbours and their estimated charges, and a term for triples. For many elements the pairs' strength can change abruptly with the number of neighbours, which put steps of up to 40 meV per atom in the energies of their measured crystals as we scaled the cells. Such steps turned up with Be, Na, Mg, K, Ca, Cr, Mn, Fe, Co, Ni, Rb, Sr, Tc, Ru, Pd, In, Sn, Cs, Ba, Eu, Re, Os, Tl and Pb, though seldom with some of them. Smaller ones, of up to about 7 meV per atom, also turned up with some of the other elements, most often Mo and W."}, "notes": ["The dispersion term of r²SCAN+D4 can change abruptly with an atom's number of neighbours. As we scaled measured crystals' cells, this put steps of up to 39 meV per atom in the energies of some with Fe, and of up to 10 meV per atom in the energies of some with Ba. We didn't check this crystal or its elements' references for such a step. One could make its cell and energy wrong."], "structure": {"cell": {"a": 5.376, "b": 9.174, "c": 12.158}, "sites": [["Ba", "2a", 0, 0.2234, 0], ["Ba", "2b", 0.5, 0.2702, 0.3668], ["Fe", "4c", 0.2639, 0.1123, 0.6791], ["Fe", "4c", 0.2649, 0.3977, 0.6969], ["Se", "2a", 0, 0.0607, 0.2753], ["Se", "2a", 0, 0.2697, 0.567], ["Se", "2a", 0, 0.4846, 0.3304], ["Se", "2b", 0.5, 0.0093, 0.0398], ["Se", "2b", 0.5, 0.2388, 0.8262], ["Se", "2b", 0.5, 0.4231, 0.0961]], "relaxed_in": "r²SCAN+D4", "starting_structure": "a measured one from the Crystallography Open Database", "before_relaxation": {"space_group": "Pnma", "cell": {"a": 12, "b": 5.471, "c": 9.216}, "sites": [["Ba", "4c", 0.1841, 0.25, 0.0106], ["Fe", "8d", 0.0053, 0.0007, 0.3546], ["Se", "4c", 0.1273, 0.25, 0.5071], ["Se", "4c", 0.3569, 0.25, 0.7305], ["Se", "4c", 0.3981, 0.25, 0.3174]]}}, "values": {"volume_Å3_per_atom": 24.98, "density_g_per_cm3": 5.38, "formation_energy_eV_per_atom": -1.093, "band_gap_eV": 1.05, "least_direct_gap_eV": 1.07, "magnetic_order": "antiferromagnetic", "net_spin_moment_μB_per_formula_unit": 0.0, "largest_atomic_spin_moment_μB": 3.19}, "measured": ["Measured at 300 K, in space group Pnma: a = 12.000 Å, b = 5.471 Å and c = 9.216 Å (Caron et al., Physical Review B, 2011; COD 1504313). The relaxed volume is 0.9% smaller. The relaxed crystal is less symmetric than the measured one: its cell's shape differs by strains of up to 1.6%, and its atoms are displaced by up to 0.18 Å."], "notes_on_the_results": {"notes": ["Relaxed BaFe₂Se₃: space group Pmc2_1, 24 atoms in the primitive cell, 24.98 Å³ per atom, 5.38 g/cm³", "The crystal began in space group Pnma with 24 atoms in the primitive cell, and lost some of that symmetry.", "Neighbours: Ba1 has 9 Se at 3.36 to 3.78 Å. Ba2 has 9 Se at 3.32 to 3.96 Å and 2 Fe at 3.89 Å [2 more Se at 4.53 to 4.64 Å]. Fe1 and Fe2 have 4 Se at 2.39 to 2.49 Å and 3 Fe at 2.53 to 2.85 Å [FeSe₄ tetrahedron, angles 98 to 117°]. Se1 and Se6 have 2 Fe at 2.41 to 2.43 Å (63 to 72° apart) and 4 Ba at 3.46 to 3.96 Å. Se2 has 4 Fe (2 at 2.43 and 2 at 2.44 Å) and 2 Ba at 3.63 Å. Se3 and Se4 have 2 Fe at 2.39 to 2.41 Å (64 to 72° apart) and 3 Ba at 3.32 to 3.38 Å. Se5 has 4 Fe (2 at 2.48 and 2 at 2.49 Å) and 2 Ba at 3.42 Å.", "Formation energy: −1.093 eV per atom, from bcc Ba (space group Im-3m), ferromagnetic bcc Fe (space group Im-3m) and trigonal Se (space group P3_121).", "Magnetism: antiferromagnetic, with no net moment. Spins are parallel out to 2.63 Å, and opposed in all of the Fe1–Fe1 pairs at 2.84 Å and in all of the Fe2–Fe2 pairs at 2.85 Å. The moments within atomic spheres, whose radii are about 0.4 of each atom's shortest bond and so grow with it, are Fe2 ±3.18, Fe1 ±3.19, Se5 ±0.16, Se4 ±0.13, Se6 ±0.13 μB.", "This is the lowest state found from 38 collinear starts. On the structure relaxed from parallel spins, rougher runs with fewer k-points give the states these energies in meV per Fe, by the share of Fe–Fe pairs that are opposed: this order (none at 2.49 Å, half at 2.66 Å, all at 5.37 Å and half at 6.38 Å), −122; none at 2.49 Å, half at 2.66 Å, all at 5.37 Å and all at 6.38 Å, −120; none at 2.49 Å, half at 2.66 Å, none at 5.37 Å and half at 6.38 Å, −26; half at 2.49 Å, none at 2.66 Å, all at 5.37 Å and none at 6.38 Å, −23; parallel, 0; all at 2.49 Å, none at 2.66 Å, none at 5.37 Å and all at 6.38 Å, +1.1. With each relaxed and with the full k-points, this state lies 181 meV per Fe below parallel spins. The list leaves out further states, from −9.8 up. In the list, the states at −26 and 0 are metals.", "Band gap (r²SCAN+D4): 1.05 eV, indirect. The least direct gap is 1.07 eV. That is in the zone of the magnetic cell, which is twice as large as the crystal's primitive cell and folds its bands."]}, "run_times": {"this_calculation": ["r²SCAN+D4 single point, 2 runs (24 atoms): 42 s (60 k-points, light settings) and 1.9 min (24 k-points, spin-polarised) on 4 vCPUs (Intel Xeon).", "r²SCAN+D4 single point, 45 runs (spin-polarised): from 15 s to 6.6 min (both of those: 24 atoms, 60 k-points, light settings) on 16 vCPUs, summing to 51 min.", "r²SCAN+D4 relaxation, 8 runs: from 25 s (24 atoms, 72 k-points, 5 steps) to 2.5 min (24 atoms, 36 k-points, spin-polarised, 8 steps) on 16 vCPUs (AMD EPYC), summing to 8.8 min.", "r²SCAN+D4 single point (24 atoms, 60 k-points, spin-polarised, light settings): 7.3 min on 16 vCPUs (AMD EPYC).", "r²SCAN+D4 single point with band energies, 3 runs (48 atoms, 36 k-points, spin-polarised): from 2.5 min (bands at 28 k-points) to 3.2 min (bands at 33 k-points) on 16 vCPUs (AMD EPYC), summing to 8.2 min.", "Together these used 20 vCPU-hours."]}}